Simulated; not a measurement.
{"material": "amorphous SiO₂/largely crystalline HfO₂ with an oxide layer of 75% Ce and 25% Lu", "family": "dipole layers between amorphous silica and largely crystalline hafnia", "design": {"dopant": "Lu", "codopant": "Ce", "share": 75}, "added_cations_1e14_per_cm2": {"Ce": 5.44, "Lu": 1.81}, "method": "Learned potentials made this structure. NEP89 quenched the two films, and PET-MAD relaxed them, and then, with every mass set to 25 u, melted the middle of the stack at 5000 K, held it at 3200 K for 4.5 ps, cooled it to 1400 K in 9 ps and then to 100 K, and relaxed it. r²SCAN at 500 eV (PAW, Γ point, dipole correction) then relaxed it for up to 12 steps, towards 0.12 eV/Å. Atoms tagged 0 stayed where the potentials put them, and those tagged 2 moved as one body. The undoped stacks' and crystalline oxides' values were calculated beforehand in the DFT code, with the same PAW files. A threshold shift is the vacuum step of a blank, which is the same stack with a layer of HfO₂, less this stack's.", "check_against_measurements": "This method missed its check: for six elements, differences between mean shifts were 0.32 V off, where 0.25 was allowed and predicting no change gives 0.44. That supports a large change's direction, and not its size. The other quantities are unchecked. No measured shift was compared for Ce. No measured shift was compared for Lu.", "limits": "There is no silicon channel, gate metal or fixed charge, and the layer was put at the interface by hand. The potentials have no explicit long-range electrostatics. PET-MAD's energies favour large dipoles more than r²SCAN's do, so it probably exaggerates differences between layers. The slab's free faces can set its gap. The melt's height is fixed by an assumed volume for each oxide, which the added thickness mostly repeats.", "note": "This is one small glass. Its step scatters from glass to glass by 0.6 to 1.2 V, depending on the layer, so only the mean of many is a prediction. A state's shares are as the DFT code divides it among the atoms, and another division would give other shares.", "zero_of_the_shifts": "The blank only adds HfO₂ to HfO₂, which should shift nothing, yet its vacuum step lies 0.26 ± 0.05 V from that of the stack with no layer, for an unknown cause. So the zero of these shifts is unsure by about that much, and those from the blank were mostly more negative than the measured ones.", "threshold_shift_of_all_cells_V": {"mean": -0.427, "standard_error": 0.062, "cells": 127, "mean_from_the_stack_with_no_layer": -0.159}, "r2SCAN": {"vacuum_step_hafnia_less_silica_eV": -1.751, "slab_gap_eV": 1.817, "highest_filled_state_shares": {"O": 0.89, "Si": 0.02, "Hf": 0.0, "Ce": 0.05, "Lu": 0.05}, "lowest_empty_state_shares": {"O": 0.03, "Si": 0.0, "Hf": 0.0, "Ce": 0.96, "Lu": 0.0}, "threshold_shift_V": 0.143, "largest_force_left_eV_per_angstrom": 0.114, "dopants": {"Ce": {"effective_coordination_number": 5.16, "oxygen_bond_angstrom": 2.252, "share_of_its_oxygens_on_Si": 0.2, "share_of_its_oxygens_on_Hf": 0.64}, "Lu": {"effective_coordination_number": 4.69, "oxygen_bond_angstrom": 2.167, "share_of_its_oxygens_on_Si": 0.3, "share_of_its_oxygens_on_Hf": 0.4}}, "Si_O_Si_bridges": 44, "oxygens_on_one_Si": 8, "O_O_bonds": 0}, "structure_from_the_learned_potentials": {"cell_angstrom": [10.5, 10.5, 29.0], "elements": "O O O Si O Si O Si O O O Si Si O Si O Si O O Si O O O Si Si O O O Si Si O Si O Si O Si O Si O Si O O Si O Si O O O O Si O O O O O O O O O O Si O Si O Si O O O O O Si O Hf Hf O Hf O O O O O O Hf O Hf Hf O Hf O Hf O O O O O Hf Hf Hf O O Hf O Hf O O O O Hf Hf O O O Hf O O O Hf O O Hf O O O Hf O O O O O O Hf O Hf O O O Hf O O Hf O O Hf O O Ce O Ce O O O O Ce Ce Ce O O O O Lu O O O Ce Lu O O", "tags": "11101001101000111110100100000011100101010110010010110101001111001000111022211212212212111122111211121212112121212212112221222121211121221212122111111111111111111111111", "positions_angstrom": [[2.713, 5.928, 9.881], [3.788, 1.956, 11.836], [4.69, 0.544, 9.785], [3.048, 6.274, 8.337], [5.554, 5.411, 9.516], [3.704, 4.766, 5.871], [3.866, 1.414, 7.382], [5.099, 1.62, 10.949], [10.414, 6.637, 13.372], [5.513, 8.206, 5.257], [10.174, 8.949, 15.141], [8.765, 9.824, 6.189], [5.03, 0.634, 8.199], [2.208, 0.648, 5.433], [2.07, 9.034, 11.461], [6.171, 0.953, 12.006], [5.619, 6.926, 8.901], [8.162, 5.737, 15.089], [8.379, 1.563, 9.739], [8.962, 6.721, 6.381], [1.474, 10.01, 12.653], [8.94, 5.704, 7.66], [10.147, 10.12, 5.345], [2.12, 4.861, 10.921], [7.987, 1.631, 8.176], [7.657, 6.452, 5.41], [0.04, 3.918, 8.818], [5.44, 9.821, 7.307], [5.764, 9.775, 5.7], [8.961, 4.293, 8.457], [10.203, 10.278, 9.902], [7.47, 7.707, 11.316], [1.246, 1.497, 8.678], [3.611, 1.467, 5.781], [2.461, 5.691, 5.268], [6.487, 4.396, 10.41], [8.666, 0.412, 7.379], [9.521, 1.009, 10.741], [1.766, 6.825, 7.515], [1.066, 10.398, 8.981], [6.324, 6.992, 7.454], [7.97, 4.391, 9.722], [3.465, 3.1, 12.961], [6.371, 1.542, 8.249], [6.106, 6.777, 5.849], [8.915, 6.959, 11.187], [8.414, 3.063, 7.527], [5.112, 5.533, 5.445], [2.175, 9.743, 9.967], [1.471, 6.856, 5.906], [6.553, 7.669, 9.967], [0.929, 7.884, 11.256], [4.819, 0.511, 5.105], [2.49, 2.418, 14.058], [8.879, 8.308, 6.786], [5.704, 2.978, 10.347], [3.632, 4.993, 7.492], [3.628, 3.132, 5.459], [6.691, 4.758, 11.959], [0.097, 2.203, 10.91], [10.43, 6.732, 11.759], [0.602, 5.32, 11.268], [1.202, 9.896, 5.851], [1.726, 8.403, 5.372], [7.462, 10.496, 12.403], [1.096, 9.805, 7.456], [4.09, 7.516, 8.535], [7.354, 10.024, 5.373], [7.685, 9.313, 11.352], [2.207, 3.468, 10.107], [0.874, 2.765, 9.598], [10.402, 6.494, 5.639], [4.033, 9.515, 23.461], [9.29, 9.51, 23.473], [5.18, 0.762, 23.895], [2.982, 9.64, 19.712], [1.79, 4.396, 20.292], [0.254, 2.51, 22.077], [6.473, 0.419, 16.406], [5.505, 6.014, 22.076], [5.176, 4.264, 23.89], [4.977, 6.915, 14.794], [4.029, 6.011, 23.461], [8.036, 2.51, 21.89], [5.305, 0.844, 17.975], [1.371, 0.762, 22.359], [6.49, 2.443, 18.561], [3.096, 6.063, 19.744], [1.543, 0.799, 20.187], [8.38, 5.795, 19.825], [0.256, 9.512, 22.078], [8.031, 6.013, 21.89], [4.102, 4.133, 19.33], [7.745, 5.012, 18.012], [9.228, 2.414, 17.85], [1.366, 7.76, 22.355], [5.803, 4.367, 18.218], [2.072, 2.858, 15.983], [7.008, 7.655, 20.216], [2.74, 0.766, 23.834], [2.741, 2.664, 19.77], [10.433, 7.756, 23.888], [0.574, 7.779, 18.397], [5.175, 7.762, 23.892], [9.044, 0.787, 19.941], [6.649, 10.037, 19.178], [7.994, 0.762, 23.852], [3.859, 6.274, 16.31], [4.03, 2.511, 23.463], [4.04, 0.995, 19.652], [2.779, 6.008, 21.872], [9.521, 7.498, 19.708], [1.367, 4.26, 22.356], [2.785, 9.523, 21.873], [10.077, 6.804, 16.925], [5.511, 9.515, 22.082], [8.285, 2.687, 19.645], [4.87, 3.391, 13.733], [2.736, 4.263, 23.829], [9.288, 2.507, 23.473], [0.251, 6.009, 22.073], [0.28, 3.875, 15.725], [7.99, 7.762, 23.846], [6.621, 4.262, 22.372], [10.433, 4.259, 23.891], [1.138, 0.981, 16.036], [2.783, 2.51, 21.872], [6.823, 4.375, 20.264], [2.737, 7.764, 23.824], [1.643, 9.487, 18.19], [8.416, 9.358, 19.749], [9.482, 4.217, 20.019], [9.285, 6.008, 23.472], [7.045, 7.888, 17.263], [7.99, 4.261, 23.846], [8.04, 9.52, 21.891], [5.674, 8.167, 18.748], [10.437, 0.759, 23.893], [1.629, 7.732, 20.211], [6.625, 0.763, 22.376], [4.199, 1.943, 16.648], [5.51, 2.512, 22.082], [6.62, 7.763, 22.373], [2.353, 7.564, 15.426], [4.04, 10.168, 14.527], [6.434, 5.134, 14.07], [6.989, 9.97, 13.858], [0.737, 6.085, 15.209], [5.329, 4.756, 16.34], [7.24, 3.04, 15.037], [4.323, 9.489, 18.046], [4.131, 7.916, 20.112], [5.692, 1.468, 14.83], [1.918, 9.871, 14.684], [0.242, 0.862, 18.122], [4.812, 6.333, 18.257], [3.481, 8.5, 12.03], [6.66, 7.324, 12.659], [2.922, 4.514, 12.308], [8.705, 3.942, 16.298], [8.864, 0.803, 12.215], [1.762, 2.568, 18.04], [9.512, 9.389, 17.991], [8.476, 8.333, 15.883], [5.026, 8.541, 13.435], [2.192, 6.471, 17.994], [2.687, 4.825, 15.696]]}, "structure_after_r2SCAN": {"cell_angstrom": [10.5, 10.5, 29.0], "elements": "O O O Si O Si O Si O O O Si Si O Si O Si O O Si O O O Si Si O O O Si Si O Si O Si O Si O Si O Si O O Si O Si O O O O Si O O O O O O O O O O Si O Si O Si O O O O O Si O Hf Hf O Hf O O O O O O Hf O Hf Hf O Hf O Hf O O O O O Hf Hf Hf O O Hf O Hf O O O O Hf Hf O O O Hf O O O Hf O O Hf O O O Hf O O O O O O Hf O Hf O O O Hf O O Hf O O Hf O O Ce O Ce O O O O Ce Ce Ce O O O O Lu O O O Ce Lu O O", "tags": "11101001101000111110100100000011100101010110010010110101001111001000111022211212212212111122111211121212112121212212112221222121211121221212122111111111111111111111111", "positions_angstrom": [[2.675, 6.012, 9.87], [3.797, 2.11, 11.821], [4.691, 0.605, 9.8], [3.048, 6.274, 8.337], [5.581, 5.488, 9.536], [3.704, 4.766, 5.871], [3.866, 1.414, 7.382], [5.093, 1.71, 10.933], [10.356, 6.782, 13.284], [5.513, 8.206, 5.257], [10.279, 9.0, 15.188], [8.765, 9.824, 6.189], [5.03, 0.634, 8.199], [2.208, 0.648, 5.433], [2.048, 9.125, 11.416], [6.127, 1.017, 12.04], [5.615, 6.983, 8.886], [8.011, 6.415, 15.008], [8.392, 1.6, 9.738], [8.962, 6.721, 6.381], [1.453, 10.127, 12.59], [8.94, 5.704, 7.66], [10.147, 10.12, 5.345], [2.017, 4.958, 10.857], [7.987, 1.631, 8.176], [7.657, 6.452, 5.41], [0.04, 3.918, 8.818], [5.44, 9.821, 7.307], [5.764, 9.775, 5.7], [8.961, 4.293, 8.457], [10.212, 10.322, 9.896], [7.432, 7.874, 11.228], [1.262, 1.528, 8.643], [3.611, 1.467, 5.781], [2.461, 5.691, 5.268], [6.517, 4.469, 10.4], [8.666, 0.412, 7.379], [9.545, 1.062, 10.73], [1.766, 6.825, 7.515], [1.066, 10.436, 8.955], [6.324, 6.992, 7.454], [7.997, 4.417, 9.736], [3.384, 3.307, 12.858], [6.371, 1.542, 8.249], [6.106, 6.777, 5.849], [8.864, 7.11, 11.112], [8.414, 3.063, 7.527], [5.112, 5.533, 5.445], [2.196, 9.818, 9.929], [1.471, 6.856, 5.906], [6.535, 7.832, 9.882], [0.916, 7.974, 11.197], [4.819, 0.511, 5.105], [2.349, 2.678, 13.919], [8.879, 8.308, 6.786], [5.757, 3.039, 10.346], [3.632, 4.993, 7.492], [3.628, 3.132, 5.459], [6.701, 4.892, 11.932], [0.146, 2.226, 10.899], [10.376, 6.846, 11.675], [0.492, 5.415, 11.168], [1.202, 9.896, 5.851], [1.726, 8.403, 5.372], [7.487, 10.625, 12.398], [1.096, 9.805, 7.456], [4.09, 7.516, 8.535], [7.354, 10.024, 5.373], [7.685, 9.476, 11.306], [2.196, 3.546, 10.088], [0.897, 2.786, 9.574], [10.402, 6.494, 5.639], [3.73, 10.148, 23.232], [8.987, 10.143, 23.244], [4.877, 1.395, 23.666], [2.689, 10.239, 19.484], [1.494, 5.019, 20.047], [-0.049, 3.143, 21.847], [6.325, 0.98, 16.317], [5.202, 6.647, 21.847], [4.873, 4.898, 23.661], [4.982, 7.352, 14.696], [3.726, 6.644, 23.231], [7.733, 3.143, 21.661], [5.04, 1.423, 17.83], [1.068, 1.395, 22.129], [6.224, 3.001, 18.45], [2.799, 6.65, 19.504], [1.238, 1.405, 19.945], [8.122, 6.44, 19.61], [-0.046, 10.145, 21.849], [7.728, 6.647, 21.66], [3.806, 4.714, 19.121], [7.508, 5.538, 17.856], [9.02, 3.063, 17.682], [1.063, 8.394, 22.125], [5.566, 4.916, 18.097], [1.889, 3.354, 15.777], [6.721, 8.269, 20.013], [2.437, 1.4, 23.605], [2.435, 3.272, 19.548], [10.13, 8.389, 23.659], [0.261, 8.367, 18.212], [4.872, 8.395, 23.662], [8.772, 1.392, 19.687], [6.326, 10.635, 19.03], [7.691, 1.395, 23.622], [3.76, 6.744, 16.132], [3.727, 3.144, 23.234], [3.744, 1.602, 19.445], [2.476, 6.642, 21.642], [9.247, 8.154, 19.585], [1.064, 4.893, 22.127], [2.482, 10.156, 21.644], [9.77, 7.089, 16.967], [5.208, 10.148, 21.852], [8.05, 3.324, 19.448], [4.752, 3.694, 13.656], [2.433, 4.896, 23.6], [8.985, 3.141, 23.244], [-0.052, 6.642, 21.844], [0.153, 4.441, 15.537], [7.688, 8.396, 23.617], [6.318, 4.896, 22.143], [10.13, 4.892, 23.662], [0.9, 1.474, 15.846], [2.48, 3.143, 21.643], [6.54, 5.028, 20.059], [2.434, 8.397, 23.594], [1.376, 10.063, 17.946], [8.123, 9.974, 19.531], [9.21, 4.869, 19.893], [8.982, 6.641, 23.243], [6.836, 8.452, 17.178], [7.687, 4.894, 23.617], [7.737, 10.153, 21.661], [5.386, 8.759, 18.562], [10.134, 1.392, 23.664], [1.339, 8.344, 19.973], [6.322, 1.396, 22.146], [3.985, 2.424, 16.413], [5.207, 3.145, 21.853], [6.317, 8.396, 22.144], [2.396, 8.087, 15.21], [4.024, 10.58, 14.367], [6.299, 5.516, 13.939], [7.082, 10.1, 13.872], [0.648, 6.66, 15.203], [5.156, 5.21, 16.194], [7.161, 3.653, 14.927], [4.049, 10.086, 17.83], [3.834, 8.514, 19.892], [5.603, 1.886, 14.695], [1.861, 10.271, 14.641], [-0.032, 1.413, 17.869], [4.573, 6.889, 18.079], [3.469, 8.612, 11.95], [6.559, 7.532, 12.544], [2.852, 4.712, 12.227], [8.609, 4.608, 16.192], [8.877, 0.935, 12.219], [1.528, 3.114, 17.79], [9.259, 9.939, 17.784], [8.266, 8.593, 15.687], [4.985, 8.908, 13.314], [1.928, 7.072, 17.738], [2.558, 5.309, 15.524]]}, "run_times": ["melt and quench of 2 cells with the learned potential PET-MAD, 64 runs (167 atoms): 2,022 to 11,481 s each on 4 vCPUs (AMD EPYC, Intel Xeon).", "r²SCAN relaxation, 128 runs (167 atoms): 419 to 11,751 s each on 16 vCPUs (AMD EPYC, Intel Xeon).", "HSE06 single point, 4 runs (167 atoms): 603 to 1,278 s each on 16 vCPUs (AMD EPYC, Intel Xeon)."]}